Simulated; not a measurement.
{"formula": "DyPtBi", "space_group": "F-43m", "property": "Bader charges", "method": {"name": "r²SCAN, with Bader's analysis of the density", "program": "our DFT code", "known_error": "In our tests on ten compounds of lanthanides with 4f in the core, our DFT code's charge on the lanthanide was 0.03 to 0.08 e higher than VASP's, and no other element's differed by more."}, "notes": ["A Bader charge is not an oxidation state: in a salt it's usually smaller, and in an alloy it also counts how the atoms share the space.", "Our own script averages the atoms' charges, and gives any maximum of the density on a bond between two like atoms of a non-metal or metalloid to those atoms.", "Electrons between the atoms, as in an electride, count as an atom's unless the density has a maximum there.", "The values leave out spin–orbit coupling.", "The remaining notes are on the crystal's structure and ground state.", "Dy is calculated as trivalent, with its 4f electrons held in the core, so their moment and levels are left out. Its PAW file is pslibrary's, regenerated with an added f projector that was set by agreement with VASP.", "The ground state's values with spin–orbit coupling are our DFT code's without it, plus the changes that VASP finds in r²SCAN, since our DFT code can't add it with our PAW files that hold 4f electrons in the core."], "caution": "The crystal's structure or ground state is in some doubt; see the notes after the results.", "structure": {"cell": {"a": 6.686}, "sites": [["Dy", "4a", 0, 0, 0], ["Pt", "4c", 0.25, 0.25, 0.25], ["Bi", "4b", 0.5, 0.5, 0.5]], "relaxed_in": "r²SCAN", "starting_structure": "a calculated one from the Materials Project"}, "values": {"mean_charges_e": {"Dy": 1.65, "Pt": -1.48, "Bi": -0.17}, "mean_basin_volumes_Å3": {"Dy": 17.3, "Pt": 27.3, "Bi": 30.1}}, "ground_state": {"method": "r²SCAN", "program": "our DFT code", "energy_above_hull_meV_per_atom": 0, "magnetic_order_without_4f_moments": "none"}, "notes_on_the_results": {"notes": ["The remaining notes are on the crystal's structure and ground state.", "The ground state's bands, in r²SCAN, touch or overlap only slightly, and that functional can close a real gap."]}, "run_times": {"this_property": ["Our DFT code, r²SCAN single point with Bader charges (3 atoms, 14×14×14 k-mesh): 17 s on 4 vCPUs (Intel Xeon)."]}}